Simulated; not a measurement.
{"formula": "BaPt2P3", "space_group": "P2_1/c", "property": "vacancy", "of": {"defect": "Ba vacancy", "charge": 0}, "method": {"name": "r²SCAN supercell, relaxed in a fixed cell", "program": "our DFT code", "known_error": "In 25 pure metals the vacancy's energy was 0.3 eV from the measured one on average and up to 1.1 eV off, and five vacancies other than O's in compounds with a gap were 0.2 to 1.1 eV too low; no alloy or metallic compound was checked, and of magnetic compounds only two oxides, whose O vacancies were 0.3 and 0.9 eV too high."}, "notes": ["It is in a supercell of 72 atoms that repeats every 10.2 Å.", "In the compound the chemical potential of Ba is at most its element's, and wherever it is lower, the vacancy costs less by as much.", "Only the neutral defect was calculated, though in a crystal with a gap a charged one may cost less.", "The values leave out spin–orbit coupling."], "caution": "Some of these results are doubtful; see the notes after them.", "structure": {"cell": {"a": 8.365, "b": 5.802, "c": 11.7, "beta": 106.78}, "sites": [["Ba", "4e", 0.2403, 0.0861, 0.3521], ["Pt", "2a", 0, 0, 0], ["Pt", "2b", 0.5, 0, 0], ["Pt", "4e", 0.3384, 0.5161, 0.1613], ["P", "4e", 0.0693, 0.1207, 0.5699], ["P", "4e", 0.2757, 0.6158, 0.5829], ["P", "4e", 0.4551, 0.1522, 0.1746]], "relaxed_in": "r²SCAN", "starting_structure": "a calculated one from the Materials Project"}, "values": {"formation_energy_with_its_atom_put_in_its_element_eV": 4.42, "the_same_with_no_atom_moved_eV": 4.74, "element_as": "bcc Ba (space group Im-3m)", "change_of_net_moment_muB": 0.0, "is_lower_by_another_search": true}, "ground_state": {"method": "r²SCAN", "program": "our DFT code", "energy_above_hull_meV_per_atom": 0, "magnetic_order": "none"}, "notes_on_the_results": {"notes": ["In the unrelaxed cell, electrons or holes crowd the bands, for which our own rough estimate has taken 0.24 eV off. Without such corrections, relaxing gains 0.56 eV.", "Relaxing moves the nearest atoms: 6 P by between 0.66 Å inwards and 0.08 Å outwards; 4 Pt by between 0.12 Å inwards and 0.08 Å outwards.", "The crystal's gap in r²SCAN is 0.18 eV, and the vacancy leaves no level deep in it, and no free electrons or holes.", "A learned potential (PET-OMat) gave DFT its first guess, and found no other low minimum by pushing the atoms around this vacancy. From the undistorted crystal, DFT reached the same energy. Four further starting structures for DFT had a new bond between two of the vacancy's anions. Those gave no clearly lower form.", "Our separate study of its charges, by VASP in the same functional, gave the neutral vacancy 4.08 eV against its element. So a lower form may have been missed here, though that study's supercell and single k-point may account for a few tenths of an eV.", "The remaining notes are on the crystal's structure and ground state.", "In r²SCAN, a gap as narrow as this crystal's is often half the real one, or less."]}, "run_times": {"this_property": ["The learned potential PET-OMat, relaxations of a supercell with a vacancy (71 atoms, 1 defect position): 41 s on 16 vCPUs (AMD EPYC).", "Our DFT code, r²SCAN relaxation in a fixed cell, 7 runs (8 k-points): from 68 s (72 atoms, 6 steps) to 3.0 min (71 atoms, 10 steps) on 16 vCPUs (Intel Xeon), summing to 14 min.", "Our DFT code, r²SCAN single point, 15 runs: from 40 s (24 atoms, 108 k-points) to 3.4 min (71 atoms, 36 k-points) on 16 vCPUs, summing to 27 min.", "Our DFT code, r²SCAN single point (24 atoms, 24 k-points): 13 s on 4 vCPUs (AMD EPYC).", "Together these used 11 vCPU-hours.", "Its runs, timed or not, include those on the perfect crystal, but not any shared ones behind its element's energy."]}}